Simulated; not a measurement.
{"formula": "KBiO2", "space_group": "C2/c", "property": "orbital make-up of the electronic states", "method": {"name": "r²SCAN, with Löwdin's projections of the states", "program": "our DFT code", "known_error": "In our tests on 61 crystals, our DFT code and VASP agreed within 0.05 eV on a centre and 1 point on a share nine times in ten, but another choice of orbitals often changes a share by 10 to 60% of itself, and typically moves a centre by 0.1 eV, or by 0.3 for an early metal's d and 0.7 for a metal's p."}, "notes": ["Our DFT code projects the states on free atoms' orbitals, made orthogonal by Löwdin's method, and our own script averages over energy, so counts and shares are approximate.", "A shell's centre is the mean energy of the middle 80% of its filled states, over all its element's atoms, and its marks are the means around their 10% and 90% points. Its count includes its share of the bonds, so a formally empty shell has one too.", "What a shell has below the lowest energy that is counted, as in the 2s bands of N, O and F, is left out, so its count can be short.", "Energies are from the valence-band top, and states are counted down to −12 eV, or −17 for K 3p and Bi 6s. A shell may have gaps between its marks, so its centre is a mean and needn't be a level. Weight in a distant band can pull a mark far out, and the centre too.", "The shares of the highest filled and the lowest empty state are means over any states that are degenerate with them. Those within 0.3 eV can differ, since a flatter band nearby can outweigh that state.", "The rest of the states lies in shells that aren't named, such as most elements' outer s, or in no orbital, as between the atoms. Most metals' empty p shells aren't projected on, so their neighbours' counts and shares take in part of that weight.", "These states are calculated without spin–orbit coupling, which would split Bi 6p."], "caution": "The crystal's structure or ground state is in some doubt; see the notes after the results.", "values": {"filled_shells": {"K 3p": {"electrons_per_atom": 6.0, "centre_eV": -12.45, "lower_mark_eV": -12.6, "upper_mark_eV": -12.3}, "Bi 6s": {"electrons_per_atom": 1.6, "centre_eV": -8.58, "lower_mark_eV": -9.9, "upper_mark_eV": -2.4}, "Bi 6p": {"electrons_per_atom": 1.6, "centre_eV": -3.09, "lower_mark_eV": -4.3, "upper_mark_eV": -1.0}, "O 2p": {"electrons_per_atom": 5.0, "centre_eV": -2.03, "lower_mark_eV": -4.4, "upper_mark_eV": -0.9}}, "shares_within_0.3_eV_of_the_valence_band_top_percent": {"O 2p": 71, "Bi 6p": 14, "Bi 6s": 11, "the rest": 3}, "shares_within_0.3_eV_of_the_conduction_band_bottom_percent": {"Bi 6p": 72, "O 2p": 11, "Bi 6s": 1, "the rest": 16}, "shares_of_the_highest_filled_state_percent": {"O 2p": 69, "Bi 6p": 18, "Bi 6s": 11, "the rest": 3}, "shares_of_the_lowest_empty_state_percent": {"Bi 6p": 75, "O 2p": 9, "the rest": 16}}, "structure": {"cell": {"a": 7.855, "b": 7.963, "c": 6.602, "beta": 132.21}, "sites": [["K", "4e", 0, 0.1195, 0.25], ["Bi", "4e", 0, 0.6449, 0.25], ["O", "8f", 0.2167, 0.1854, 0.7768]], "relaxed_in": "r²SCAN", "starting_structure": "a measured one from the Crystallography Open Database"}, "ground_state": {"method": "r²SCAN", "program": "our DFT code", "energy_above_hull_meV_per_atom": 0, "magnetic_order": "none"}, "notes_on_the_results": {"notes": ["The highest energy at which K 3p holds most of the states is −12.24 eV, and the next band begins 2.00 eV above that.", "The remaining notes are on the crystal's structure and ground state.", "Its cell's c ends 11% longer than in the measured structure from which it began, which is beyond the usual error.", "Without spin–orbit coupling, a wide gap in r²SCAN of an oxide of Bi is typically within about 10% of the measured edge of absorption."]}, "run_times": {"this_property": ["Our DFT code, r²SCAN single point with density of states (8 atoms, 5×5×5 k-mesh, 1,452-point k-mesh for the density of states): 15 s on 16 vCPUs (AMD EPYC)."]}}